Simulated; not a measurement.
{"material": "amorphous SiO₂/largely crystalline HfO₂ with an oxide layer of Sn", "family": "dipole layers between amorphous silica and largely crystalline hafnia", "design": {"dopant": "Sn", "codopant": null, "share": 50}, "added_cations_1e14_per_cm2": {"Sn": 7.26}, "method": "Learned potentials made this structure. NEP89 quenched the two films, and PET-MAD relaxed them, and then, with every mass set to 25 u, melted the middle of the stack at 5000 K, held it at 3200 K for 4.5 ps, cooled it to 1400 K in 9 ps and then to 100 K, and relaxed it. r²SCAN at 500 eV (PAW, Γ point, dipole correction) then relaxed it for up to 12 steps, towards 0.12 eV/Å. Atoms tagged 0 stayed where the potentials put them, and those tagged 2 moved as one body. The undoped stacks' and crystalline oxides' values were calculated beforehand in the DFT code, with the same PAW files. A threshold shift is the vacuum step of a blank, which is the same stack with a layer of HfO₂, less this stack's.", "check_against_measurements": "This method missed its check: for six elements, differences between mean shifts were 0.32 V off, where 0.25 was allowed and predicting no change gives 0.44. That supports a large change's direction, and not its size. The other quantities are unchecked. No measured shift was compared for Sn.", "limits": "There is no silicon channel, gate metal or fixed charge, and the layer was put at the interface by hand. The potentials have no explicit long-range electrostatics. PET-MAD's energies favour large dipoles more than r²SCAN's do, so it probably exaggerates differences between layers. The slab's free faces can set its gap. The melt's height is fixed by an assumed volume for each oxide, which the added thickness mostly repeats.", "note": "This is one small glass. Its step scatters from glass to glass by 0.6 to 1.2 V, depending on the layer, so only the mean of many is a prediction. A state's shares are as the DFT code divides it among the atoms, and another division would give other shares.", "zero_of_the_shifts": "The blank only adds HfO₂ to HfO₂, which should shift nothing, yet its vacuum step lies 0.26 ± 0.05 V from that of the stack with no layer, for an unknown cause. So the zero of these shifts is unsure by about that much, and those from the blank were mostly more negative than the measured ones. This layer's mean shift is negative from the blank and positive from the stack with no layer, so the calculation doesn't show which way it moves a threshold.", "threshold_shift_of_all_cells_V": {"mean": -0.005, "standard_error": 0.066, "cells": 121, "mean_from_the_stack_with_no_layer": 0.246}, "r2SCAN": {"vacuum_step_hafnia_less_silica_eV": -1.253, "slab_gap_eV": 2.511, "highest_filled_state_shares": {"Si": 0.0, "O": 0.95, "Hf": 0.05, "Sn": 0.0}, "lowest_empty_state_shares": {"Si": 0.02, "O": 0.58, "Hf": 0.03, "Sn": 0.37}, "threshold_shift_V": -0.588, "largest_force_left_eV_per_angstrom": 0.34, "dopants": {"Sn": {"effective_coordination_number": 4.66, "oxygen_bond_angstrom": 2.015, "share_of_its_oxygens_on_Si": 0.38, "share_of_its_oxygens_on_Hf": 0.52}}, "Si_O_Si_bridges": 42, "oxygens_on_one_Si": 12, "O_O_bonds": 0}, "structure_from_the_learned_potentials": {"cell_angstrom": [10.5, 10.5, 30.0], "elements": "Si O O O O Si Si O O O Si O Si O O Si Si O Si Si O O O O O O O Si O O Si O O O O O O O Si O Si Si O O Si O Si O O O O Si O O O O Si O O O Si O O Si O O Si O O Si Si Si O O O O Hf O O Hf Hf O O O O O Hf O O O O O Hf O O O Hf O O O O O O Hf O O Hf Hf Hf O O O O O Hf O O Hf Hf Hf O O Hf O O Hf O O O O Hf Hf O O Hf O Hf O Hf Hf O Hf Hf O O Sn Sn Sn O Sn Sn O O O O O Sn O O O O O O O O Sn Sn O", "tags": "111110100100100011010101010011010011110010011010100100100001111001011011112111211211121112121122212211112122121221111112222221212122112222122222111111111111111111111111", "positions_angstrom": [[6.94, 1.778, 14.849], [6.699, 6.627, 11.619], [2.147, 8.16, 11.022], [6.558, 9.336, 12.36], [5.823, 0.946, 15.667], [1.683, 9.349, 6.204], [9.222, 6.742, 9.908], [3.358, 4.165, 8.8], [4.925, 0.256, 5.961], [2.805, 10.456, 11.95], [9.61, 0.079, 6.388], [5.833, 0.377, 8.428], [3.617, 1.313, 11.599], [0.012, 7.313, 9.08], [5.95, 8.423, 5.632], [5.747, 9.278, 8.698], [8.0, 2.396, 10.357], [7.006, 3.591, 10.93], [7.364, 8.308, 6.476], [6.605, 0.44, 12.181], [2.105, 6.207, 8.047], [9.046, 5.467, 18.799], [8.967, 1.576, 6.21], [6.226, 3.148, 14.472], [4.511, 8.769, 7.753], [5.56, 8.705, 10.169], [7.072, 8.589, 8.059], [4.584, 9.181, 6.159], [9.42, 2.634, 11.175], [2.785, 2.417, 12.409], [1.116, 0.447, 8.509], [5.122, 1.095, 12.13], [8.209, 4.13, 6.9], [3.106, 8.949, 5.481], [0.245, 9.49, 12.242], [2.372, 6.053, 12.487], [7.423, 0.949, 10.875], [1.968, 5.319, 18.911], [8.014, 2.541, 7.132], [8.266, 6.064, 8.801], [5.613, 0.378, 17.167], [0.682, 6.831, 7.675], [0.907, 7.991, 6.597], [8.671, 3.982, 13.414], [5.92, 8.041, 11.624], [1.533, 2.036, 8.494], [9.854, 3.082, 12.672], [8.243, 2.182, 8.704], [1.474, 5.152, 10.386], [2.145, 10.183, 7.516], [6.48, 2.259, 6.724], [1.571, 9.641, 11.327], [10.131, 0.107, 7.946], [10.202, 5.732, 7.02], [8.904, 8.015, 10.893], [7.892, 6.78, 6.307], [8.597, 5.654, 7.251], [3.987, 2.076, 7.534], [8.492, 9.428, 6.068], [0.138, 6.915, 12.561], [0.539, 5.594, 11.684], [3.771, 6.312, 10.242], [9.594, 5.486, 10.876], [5.31, 1.259, 7.165], [0.48, 10.253, 5.51], [3.611, 1.786, 10.054], [3.064, 2.584, 8.732], [1.144, 10.392, 9.992], [4.466, 7.778, 12.344], [2.675, 5.5, 9.367], [3.245, 7.118, 11.56], [9.709, 8.223, 12.313], [2.987, 4.054, 14.92], [9.668, 6.276, 15.555], [2.01, 9.284, 22.706], [7.255, 7.51, 16.355], [7.569, 9.454, 19.205], [7.067, 2.626, 20.243], [9.008, 9.284, 22.704], [3.631, 9.252, 19.243], [1.954, 6.741, 20.409], [3.76, 8.958, 24.518], [3.728, 7.881, 20.724], [3.96, 3.822, 17.083], [0.309, 0.184, 20.884], [2.006, 1.311, 22.504], [5.092, 4.641, 15.426], [0.217, 5.414, 20.799], [0.328, 2.711, 20.504], [5.509, 4.032, 22.704], [3.638, 0.149, 20.862], [9.01, 4.036, 22.708], [5.45, 6.643, 20.36], [4.385, 9.72, 17.061], [3.759, 1.265, 24.458], [0.258, 6.517, 24.469], [3.761, 10.397, 22.988], [0.264, 4.006, 16.84], [7.26, 6.516, 24.464], [2.01, 4.036, 22.703], [2.001, 0.087, 18.907], [7.432, 0.206, 20.861], [3.862, 2.607, 20.373], [5.504, 1.272, 20.334], [0.262, 3.706, 24.517], [9.026, 2.952, 18.765], [5.509, 7.811, 24.094], [0.258, 10.399, 22.989], [7.413, 4.219, 18.971], [7.258, 3.706, 24.519], [5.555, 9.893, 19.537], [0.258, 8.959, 24.517], [9.007, 1.312, 22.507], [5.5, 5.014, 19.034], [3.655, 4.148, 19.114], [4.805, 4.775, 13.159], [1.396, 1.397, 15.959], [9.029, 1.64, 20.355], [9.033, 6.764, 20.368], [9.008, 7.812, 24.095], [9.01, 6.563, 22.51], [3.761, 6.516, 24.466], [5.509, 2.56, 24.094], [5.507, 1.311, 22.508], [0.259, 1.266, 24.46], [2.015, 1.514, 20.33], [7.257, 8.957, 24.518], [6.897, 5.592, 14.406], [5.507, 6.559, 22.51], [0.256, 7.957, 20.768], [9.009, 2.56, 24.093], [2.008, 7.813, 24.098], [1.998, 2.817, 18.582], [3.708, 5.382, 20.839], [0.26, 5.151, 22.995], [5.51, 9.282, 22.702], [3.76, 5.149, 22.993], [7.26, 1.264, 24.465], [0.322, 9.357, 19.307], [7.26, 5.148, 22.992], [2.008, 6.563, 22.513], [2.009, 2.56, 24.09], [7.26, 10.398, 22.991], [3.759, 3.706, 24.518], [9.194, 0.221, 18.939], [2.9, 4.216, 12.993], [2.054, 3.17, 16.515], [10.082, 1.067, 15.351], [6.995, 4.406, 16.845], [0.213, 4.145, 18.939], [5.398, 7.942, 16.709], [9.849, 9.713, 15.959], [7.176, 7.812, 20.362], [8.728, 8.449, 13.547], [0.631, 4.199, 12.617], [1.919, 8.091, 18.844], [8.874, 8.073, 15.453], [8.362, 2.074, 15.667], [4.905, 7.572, 18.569], [6.912, 9.903, 17.354], [9.173, 8.192, 18.81], [5.379, 1.553, 18.238], [7.331, 5.362, 20.798], [4.539, 6.5, 15.756], [7.378, 0.972, 13.513], [8.42, 4.755, 15.466], [6.758, 4.814, 12.53], [10.346, 1.855, 13.56]]}, "structure_after_r2SCAN": {"cell_angstrom": [10.5, 10.5, 30.0], "elements": "Si O O O O Si Si O O O Si O Si O O Si Si O Si Si O O O O O O O Si O O Si O O O O O O O Si O Si Si O O Si O Si O O O O Si O O O O Si O O O Si O O Si O O Si O O Si Si Si O O O O Hf O O Hf Hf O O O O O Hf O O O O O Hf O O O Hf O O O O O O Hf O O Hf Hf Hf O O O O O Hf O O Hf Hf Hf O O Hf O O Hf O O O O Hf Hf O O Hf O Hf O Hf Hf O Hf Hf O O Sn Sn Sn O Sn Sn O O O O O Sn O O O O O O O O Sn Sn O", "tags": "111110100100100011010101010011010011110010011010100100100001111001011011112111211211121112121122212211112122121221111112222221212122112222122222111111111111111111111111", "positions_angstrom": [[7.087, 1.681, 14.672], [6.737, 6.579, 11.403], [2.203, 8.134, 10.984], [6.7, 9.236, 12.328], [5.893, 0.768, 15.303], [1.683, 9.349, 6.204], [9.218, 6.756, 9.929], [3.358, 4.165, 8.8], [4.925, 0.256, 5.961], [2.883, 10.396, 11.908], [9.61, 0.079, 6.388], [5.833, 0.377, 8.428], [3.703, 1.246, 11.581], [0.012, 7.313, 9.08], [5.95, 8.423, 5.632], [5.747, 9.278, 8.698], [8.058, 2.304, 10.333], [7.022, 3.476, 10.848], [7.364, 8.308, 6.476], [6.719, 0.339, 12.064], [2.105, 6.207, 8.047], [9.244, 5.359, 18.424], [8.967, 1.576, 6.21], [6.392, 3.083, 14.347], [4.511, 8.769, 7.753], [5.546, 8.741, 10.173], [7.072, 8.589, 8.059], [4.584, 9.181, 6.159], [9.445, 2.59, 11.186], [2.94, 2.312, 12.506], [1.116, 0.447, 8.509], [5.228, 0.966, 11.997], [8.209, 4.13, 6.9], [3.106, 8.949, 5.481], [0.335, 9.463, 12.253], [2.439, 6.044, 12.469], [7.52, 0.816, 10.741], [2.168, 5.219, 18.564], [8.014, 2.541, 7.132], [8.266, 6.064, 8.801], [5.744, 0.208, 16.799], [0.682, 6.831, 7.675], [0.907, 7.991, 6.597], [8.766, 4.037, 13.379], [5.98, 7.997, 11.564], [1.533, 2.036, 8.494], [9.898, 3.064, 12.674], [8.243, 2.182, 8.704], [1.48, 5.14, 10.381], [2.145, 10.183, 7.516], [6.48, 2.259, 6.724], [1.625, 9.61, 11.303], [10.131, 0.107, 7.946], [10.202, 5.732, 7.02], [8.963, 7.999, 10.987], [7.892, 6.78, 6.307], [8.597, 5.654, 7.251], [3.987, 2.076, 7.534], [8.492, 9.428, 6.068], [0.183, 6.875, 12.584], [0.542, 5.577, 11.677], [3.799, 6.291, 10.217], [9.595, 5.476, 10.876], [5.31, 1.259, 7.165], [0.48, 10.253, 5.51], [3.605, 1.819, 10.072], [3.064, 2.584, 8.732], [1.176, 10.37, 9.981], [4.548, 7.72, 12.318], [2.675, 5.5, 9.367], [3.298, 7.101, 11.542], [9.783, 8.222, 12.413], [3.082, 4.134, 14.744], [10.015, 6.285, 15.444], [2.207, 9.177, 22.34], [7.583, 7.172, 16.134], [7.724, 9.342, 18.864], [7.259, 2.515, 19.91], [9.205, 9.177, 22.338], [3.818, 9.14, 18.856], [2.144, 6.664, 20.031], [3.957, 8.851, 24.153], [3.918, 7.773, 20.339], [4.197, 3.658, 16.809], [0.497, 0.054, 20.476], [2.202, 1.205, 22.138], [5.191, 4.559, 15.17], [0.407, 5.314, 20.437], [0.522, 2.593, 20.186], [5.706, 3.926, 22.338], [3.831, 0.029, 20.481], [9.207, 3.929, 22.342], [5.657, 6.532, 20.016], [4.534, 9.557, 16.756], [3.956, 1.158, 24.093], [0.455, 6.41, 24.103], [3.958, 10.29, 22.622], [0.466, 3.797, 16.572], [7.456, 6.409, 24.098], [2.207, 3.929, 22.337], [2.189, -0.004, 18.517], [7.614, 0.088, 20.512], [4.085, 2.489, 20.037], [5.704, 1.166, 19.989], [0.459, 3.599, 24.152], [9.23, 2.848, 18.461], [5.706, 7.705, 23.728], [0.455, 10.292, 22.623], [7.606, 4.103, 18.644], [7.455, 3.6, 24.154], [5.755, 9.8, 19.168], [0.455, 8.853, 24.152], [9.204, 1.206, 22.142], [5.692, 4.899, 18.726], [3.857, 4.047, 18.825], [4.88, 4.633, 12.917], [1.677, 1.293, 15.715], [9.217, 1.524, 20.023], [9.235, 6.661, 19.972], [9.205, 7.706, 23.729], [9.207, 6.457, 22.144], [3.957, 6.409, 24.1], [5.705, 2.454, 23.728], [5.704, 1.204, 22.142], [0.456, 1.159, 24.095], [2.208, 1.385, 19.986], [7.454, 8.85, 24.153], [6.894, 5.652, 14.111], [5.704, 6.452, 22.145], [0.398, 7.868, 20.277], [9.206, 2.454, 23.728], [2.205, 7.706, 23.732], [2.22, 2.714, 18.311], [3.901, 5.295, 20.491], [0.456, 5.044, 22.629], [5.707, 9.176, 22.336], [3.957, 5.043, 22.627], [7.457, 1.158, 24.099], [0.505, 9.291, 18.812], [7.456, 5.041, 22.627], [2.205, 6.457, 22.148], [2.206, 2.454, 23.724], [7.457, 10.292, 22.625], [3.956, 3.6, 24.152], [9.315, 0.12, 18.584], [2.946, 4.176, 12.818], [2.28, 3.072, 16.266], [10.266, 1.087, 15.384], [7.167, 4.366, 16.574], [0.414, 4.029, 18.635], [5.734, 7.836, 16.403], [10.32, 9.713, 16.133], [7.43, 7.73, 20.024], [8.954, 8.493, 13.762], [0.702, 4.153, 12.556], [2.124, 7.988, 18.452], [9.282, 8.11, 15.701], [8.407, 1.704, 15.642], [5.218, 7.481, 18.258], [7.027, 9.61, 16.908], [9.339, 8.083, 18.234], [5.672, 1.4, 17.87], [7.546, 5.27, 20.428], [4.738, 6.435, 15.553], [7.548, 0.982, 13.289], [8.437, 5.132, 15.263], [6.821, 4.78, 12.321], [10.408, 1.856, 13.57]]}, "run_times": ["melt and quench of 2 cells with the learned potential PET-MAD, 64 runs (168 atoms): 2,210 to 6,397 s each on 4 vCPUs (AMD EPYC, Intel Xeon).", "r²SCAN relaxation, 126 runs (168 atoms): 108 to 1,826 s each on 16 vCPUs (AMD EPYC, Intel Xeon).", "HSE06 single point, 4 runs (168 atoms): 455 to 894 s each on 16 vCPUs (AMD EPYC, Intel Xeon)."]}